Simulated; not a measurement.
{"formula": "AgCo(SO4)2", "space_group": "C2/m", "property": "plasma frequency and Fermi velocity", "method": {"name": "r²SCAN+U (U = 2.3 eV on Co)", "program": "The DFT code and BoltzTraP2 26.3.1", "known_error": "In our tests on 28 metals, its plasma frequencies missed the measured ones by 13% in the median and were mostly too high, most of all in the magnets Fe and FeSn, at 1.7 and 2.6 times the measured."}, "notes": ["BoltzTraP2 interpolated the bands from 534 irreducible k-points. The sums over the Fermi surface are at 300 K, without spin–orbit coupling. The plasma frequency is Drude's, unscreened. All electrons are taken to have one mean free path λ, which isn't calculated. Correlations that make electrons heavier are left out.", "These figures depend on the U, and this method can leave a real Mott insulator metallic.", "These are the figures of the magnetic order that is given, and can change much with that order.", "The remaining notes are on the crystal's structure and ground state.", "r²SCAN+U can choose the wrong magnetic order, or give one to a crystal that really has none."], "caution": "Some of these results are doubtful; see the notes after them.", "structure": {"cell": {"a": 8.078, "b": 5.28, "c": 6.908, "beta": 93.73}, "sites": [["Ag", "2a", 0, 0, 0], ["Co", "2c", 0, 0, 0.5], ["S", "4i", 0.3493, 0, 0.2681], ["O", "4i", 0.2409, 0, 0.428], ["O", "4i", 0.2592, 0, 0.0747], ["O", "8j", 0.0423, 0.2704, 0.7205]], "relaxed_in": "r²SCAN+U (U = 2.3 eV on Co)", "starting_structure": "a calculated one, made by putting other elements into a structure from the Materials Project or the Crystallography Open Database and relaxing it with the learned potential PET-OMat"}, "values": {"plasma_frequency_eV": 0.39, "rms_fermi_velocity_1e5_m_per_s": 0.99, "resistivity_times_mean_free_path_1e-16_ohm_m2": 335, "lowest_plasma_frequency_eV": 0.25, "highest_plasma_frequency_eV": 0.46, "resistivity_times_mean_free_path_along_best_axis_1e-16_ohm_m2": 247, "resistivity_times_mean_free_path_along_worst_axis_1e-16_ohm_m2": 727}, "ground_state": {"method": "r²SCAN+U", "program": "dft", "energy_above_hull_meV_per_atom": 5, "magnetic_order": "antiferromagnetic", "kind_of_order_is_decided_in_this_method": false}, "notes_on_the_results": {"notes": ["The plasma frequency is 0.46 eV along b, 0.43 at 4° from a and 0.25 at 4° from the normal to the ab plane, with a root mean square of 0.39. On their own k-mesh, these sums have 0.073 states per eV and atom at the Fermi level.", "The resistivity times λ is 247 × 10⁻¹⁶ Ω m² along b, 284 at 4° from a and 727 at 4° from the normal to the ab plane, with a harmonic mean of 335.", "In this method it has few carriers, whose number rests on a slight overlap of the bands, so these figures are only rough.", "The remaining notes are on the crystal's structure and ground state.", "The magnetic order is undecided, since the lowest states are too close to rank with confidence.", "The crystal comes out as a metal with its U, which suits insulators: a U favours moments, and an order of charges or orbitals that would open a gap can be missed."]}, "run_times": {"this_property": ["r²SCAN+U single point with band energies, 6 runs (24 atoms, 294 k-points, spin-polarised): from 56 s (bands at 74 k-points) to 81 s (bands at 320 k-points) on 16 vCPUs (AMD EPYC), summing to 6.6 min.", "BoltzTraP2, band interpolation and Boltzmann transport, 3 runs (24 atoms, 8 bands): from 3 s (74 irreducible k-points) to 5 s (534 irreducible k-points) on 4 vCPUs (AMD EPYC), summing to 11 s.", "Together these used 1.8 vCPU-hours."]}}